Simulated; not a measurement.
{"material": "amorphous As₁₈Se₄₃S₃₉", "nominal_atomic_percent": {"As": 18.0, "S": 39.0, "Se": 43.0}, "how_its_cells_were_made": "A learned potential (a NEP) cooled 6 melts of about 100 atoms (starting temperature 1200 K) at 0.7 K/ps, under 0.3 GPa, and another, PET-MAD, annealed them. VASP, in r²SCAN+rVV10 without spin, then relaxed each glass's atoms and volume at 0 K. The melts were cooled under a load, which was chosen to bring six trial glasses near their measured densities. So fast a quench leaves more disorder than a real glass has, and the composition may really crystallise or unmix.", "cell": "Number 6 of 6. One cell's values scatter about the glass's.", "atoms_in_the_cell": {"As": 18, "S": 39, "Se": 43}, "structure": {"method": "A learned potential's quench, last relaxed in r²SCAN+rVV10 by our DFT code.", "cubic_cell_side_angstrom": 14.178, "positions_angstrom": {"As": [[13.47, 1.51, 0.09], [4.3, 9.42, 2.35], [6.78, 10.02, 11.02], [2.8, 3.83, 13.37], [1.55, 7.1, 8.91], [3.26, 0.02, 12.18], [4.41, 5.83, 10.21], [9.63, 11.92, 10.68], [4.88, 0.9, 7.63], [8.6, 7.92, 4.91], [0.66, 2.78, 6.84], [3.5, 9.81, 9.4], [13.37, 9.69, 9.44], [10.4, 13.89, 13.44], [13.79, 10.71, 6.16], [11.28, 3.77, 7.67], [5.8, 2.46, 12.34], [7.49, 5.4, 11.38]], "S": [[5.92, 2.22, 4.67], [13.62, 7.75, 8.32], [7.7, 11.54, 9.59], [5.21, 7.54, 3.25], [1.41, 9.87, 5.05], [14.09, 12.97, 5.5], [2.9, 8.47, 7.66], [1.1, 0.62, 3.06], [12.48, 3.31, 1.08], [4.83, 3.32, 0.02], [4.39, 8.78, 0.19], [12.1, 5.43, 12.13], [13.69, 14.11, 7.15], [0.55, 5.48, 4.68], [5.61, 8.98, 9.36], [0.89, 5.54, 1.06], [7.83, 3.41, 12.44], [3.35, 12.1, 4.19], [6.54, 0.46, 13.23], [4.31, 13.68, 3.55], [10.39, 1.7, 8.15], [11.71, 0.95, 3.85], [2.74, 5.86, 0.24], [2.32, 12.21, 12.62], [7.91, 7.63, 1.11], [9.6, 8.83, 12.38], [0.08, 2.21, 12.26], [11.04, 5.94, 3.33], [5.5, 6.31, 12.12], [8.75, 9.74, 6.27], [10.95, 14.02, 5.42], [1.28, 0.81, 7.81], [10.17, 4.26, 9.63], [0.52, 11.05, 8.18], [5.89, 0.71, 9.66], [8.41, 8.42, 10.75], [9.27, 12.04, 14.09], [11.34, 10.02, 8.39], [0.54, 10.42, 3.25]], "Se": [[1.08, 4.24, 2.88], [2.88, 4.09, 10.97], [2.34, 5.88, 5.85], [10.85, 6.18, 10.41], [9.3, 0.05, 11.29], [11.21, 10.96, 0.32], [6.47, 2.57, 6.85], [10.26, 4.05, 4.09], [4.81, 11.1, 0.01], [8.62, 11.22, 4.65], [10.97, 12.17, 8.65], [0.89, 9.16, 0.08], [8.16, 6.28, 6.6], [9.34, 1.06, 6.31], [3.88, 11.88, 6.48], [6.36, 4.61, 9.38], [6.25, 10.95, 1.91], [7.47, 4.31, 2.41], [4.73, 13.21, 10.51], [10.58, 3.17, 14.13], [5.49, 8.5, 5.29], [2.9, 1.27, 4.06], [10.83, 11.31, 3.85], [5.79, 6.74, 6.76], [11.0, 7.4, 5.0], [2.83, 3.85, 7.07], [12.86, 1.0, 11.01], [13.17, 8.62, 13.06], [5.84, 13.05, 6.65], [13.95, 6.54, 12.07], [1.52, 1.58, 1.03], [9.41, 1.32, 0.77], [2.19, 8.38, 10.91], [10.83, 9.63, 2.19], [6.68, 5.81, 0.79], [5.47, 4.15, 3.8], [9.61, 7.23, 13.93], [13.14, 13.04, 11.9], [4.69, 14.03, 0.03], [13.53, 3.76, 8.64], [0.93, 12.23, 10.89], [0.55, 8.37, 2.29], [12.28, 2.87, 4.72]]}}, "density": {"method": "The volume that VASP's r²SCAN+rVV10 gave after the learned potential's quench.", "known_error": "It was about 4% under the measured density in 32 chalcogenide glasses and films.", "g_per_cm3": 3.49}, "thermal_conductivity": {"method": "Calculated by the harmonic theory of Allen and Feldman, in r²SCAN+rVV10 without spin, by our plane-wave PAW DFT code. That relaxed the cell's atoms again at its volume, to 0.003 eV/Å, and found its force constants by perturbation theory, at 300 eV and Γ. They were interpolated to 4×4×4 wavevectors, with the long-ranged forces of the Born charges. A mode's diffusivity sums its couplings to the others by the heat flux, and we gave that sum's delta function a Gaussian's standard deviation of 0.45 meV, which is four spacings of the lower half of the modes. The modes have Bose–Einstein statistics, and the structure is frozen at every temperature. Anharmonicity, the long free paths of sound waves, any electrons' heat and a film's interfaces are left out.", "known_error": "It usually reads low, and it failed its check on changes. For about 35 chalcogenide glasses and films at room temperature, it gave a median of about 0.75 of the measured value, and 0.6 to 1.15 for eight in ten. Most bulk selenides read about 0.7, as did Ge₂Sb₂Te₅, the best-measured film, while one laboratory's films and two Te-rich glasses mostly read high. It followed the changes among bulk Ge–Ga–Se glasses, but among like tellurides it did worse than assuming none. Other temperatures are unchecked, and many such glasses soften or crystallise below 600 K.", "at_300_k_w_per_m_k": 0.154, "along_x_y_and_z_at_300_k_w_per_m_k": [0.146, 0.151, 0.164], "by_temperature_w_per_m_k": {"100 K": 0.14, "150 K": 0.148, "200 K": 0.151, "250 K": 0.153, "300 K": 0.154, "400 K": 0.155, "500 K": 0.155, "600 K": 0.156}}, "dielectric_response": {"method": "Perturbation theory in r²SCAN+rVV10 by our DFT code, on one shifted k-point, with the ions' part from the harmonic modes at Γ. One soft mode can dominate that part in a cell.", "known_error": "These weren't checked against measurements, and defect levels in a quenched cell's gap can inflate them. In 99 chalcogenide cells the electronic constant was a median 6% above that of a method in VASP, and the static one 9%.", "electronic_dielectric_constant": 6.56, "static_dielectric_constant": 8.18, "mean_born_charges_e": {"As": 1.82, "S": -0.65, "Se": -0.17}}, "run_times": ["r²SCAN+rVV10 relaxation, perturbation theory with a field and Allen–Feldman sums in our DFT code (100 atoms): 1,151 s on 16 vCPUs (AMD EPYC)."]}